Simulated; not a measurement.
{"formula": "(NH4)2NaGaF6", "space_group": "Fm-3m", "property": "infrared spectrum", "method": {"name": "r²SCAN, from the harmonic vibrations at Γ and the Born charges", "program": "dft", "known_error": "In our tests of r²SCAN on 200 measured infrared and Raman lines of 41 crystals, half of the frequencies were within 1.6% and nine in ten within 7%, soft ones worst, but no intensity was compared with a measurement."}, "notes": ["Only a few kinds of bond are examined in naming a mode's motion, so it may also stretch others.", "The lines are at their harmonic, transverse frequencies, and a negative one is imaginary. Stability away from Γ wasn't calculated. Intensities are areas, averaged over directions and for a mole of the formula as it's written. A relative one has the largest as 100, and is null where symmetry forbids the line. Only the main shares of the kinetic energy are given.", "Harmonic stretches of bonds to H lie several per cent above the real ones.", "The remaining notes are on the crystal's structure and ground state.", "The gap in r²SCAN is typically 20 to 30% too narrow, by our tests."], "caution": "Some of these results are doubtful; see the notes after them.", "structure": {"cell": {"a": 8.467}, "sites": [["Na", "4a", 0, 0, 0], ["Ga", "4b", 0.5, 0.5, 0.5], ["N", "8c", 0.25, 0.25, 0.25], ["H", "32f", 0.3195, 0.3195, 0.3195], ["F", "24e", 0.2762, 0, 0]], "relaxed_in": "r²SCAN", "starting_structure": "a calculated one from the Materials Project"}, "values": {"infrared_active_lines": 6, "strongest_line_cm-1": null, "as_calculated_for_the_unstable_structure": {"strongest_line_cm-1": 3494, "its_intensity_km_per_mol": 3627, "total_intensity_km_per_mol": 7003, "highest_polar_longitudinal_frequency_cm-1": 3522, "lines": [{"frequency_cm-1": -326, "symmetry": "T1g", "relative_intensity": null, "raman_active": false, "kinetic_energy": "H 96%", "motion": "turns NH₄ groups"}, {"frequency_cm-1": -304, "symmetry": "T2u", "relative_intensity": null, "raman_active": false, "kinetic_energy": "H 93%", "motion": "turns NH₄ groups"}, {"frequency_cm-1": 101, "symmetry": "T1g", "relative_intensity": null, "raman_active": false, "kinetic_energy": "F 96%"}, {"frequency_cm-1": 174, "symmetry": "T1u", "relative_intensity": 27, "raman_active": false, "kinetic_energy": "Na 35%, N 30%, F 18%"}, {"frequency_cm-1": 188, "symmetry": "T2g", "relative_intensity": null, "raman_active": true, "kinetic_energy": "N 76%, H 23%", "motion": "shifts NH₄ groups"}, {"frequency_cm-1": 189, "symmetry": "T1u", "relative_intensity": 0, "raman_active": false, "kinetic_energy": "Na 52%, N 35%"}, {"frequency_cm-1": 206, "symmetry": "T2u", "relative_intensity": null, "raman_active": false, "kinetic_energy": "F 93%"}, {"frequency_cm-1": 269, "symmetry": "T2g", "relative_intensity": null, "raman_active": true, "kinetic_energy": "F 99%"}, {"frequency_cm-1": 275, "symmetry": "T1u", "relative_intensity": 13, "raman_active": false, "kinetic_energy": "F 57%, Ga 39%"}, {"frequency_cm-1": 375, "symmetry": "Eg", "relative_intensity": null, "raman_active": true, "kinetic_energy": "F 100%", "motion": "stretches Ga–F"}, {"frequency_cm-1": 486, "symmetry": "T1u", "relative_intensity": 17, "raman_active": false, "kinetic_energy": "F 76%, Ga 23%", "motion": "stretches Ga–F"}, {"frequency_cm-1": 535, "symmetry": "A1g", "relative_intensity": null, "raman_active": true, "kinetic_energy": "F 100%", "motion": "stretches Ga–F"}, {"frequency_cm-1": 1414, "symmetry": "T2g", "relative_intensity": null, "raman_active": true, "kinetic_energy": "H 85%", "motion": "bends NH₄ groups"}, {"frequency_cm-1": 1437, "symmetry": "T1u", "relative_intensity": 35, "raman_active": false, "kinetic_energy": "H 84%, N 15%", "motion": "bends NH₄ groups"}, {"frequency_cm-1": 1655, "symmetry": "Eu", "relative_intensity": null, "raman_active": false, "kinetic_energy": "H 100%", "motion": "bends NH₄ groups"}, {"frequency_cm-1": 1720, "symmetry": "Eg", "relative_intensity": null, "raman_active": true, "kinetic_energy": "H 100%", "motion": "bends NH₄ groups"}, {"frequency_cm-1": 3409, "symmetry": "A2u", "relative_intensity": null, "raman_active": false, "kinetic_energy": "H 100%", "motion": "stretches N–H symmetrically"}, {"frequency_cm-1": 3416, "symmetry": "A1g", "relative_intensity": null, "raman_active": true, "kinetic_energy": "H 100%", "motion": "stretches N–H symmetrically"}, {"frequency_cm-1": 3485, "symmetry": "T2g", "relative_intensity": null, "raman_active": true, "kinetic_energy": "H 92%", "motion": "stretches N–H antisymmetrically"}, {"frequency_cm-1": 3494, "symmetry": "T1u", "relative_intensity": 100, "raman_active": false, "kinetic_energy": "H 92%", "motion": "stretches N–H antisymmetrically"}]}}, "ground_state": {"method": "r²SCAN", "program": "dft", "energy_above_hull_meV_per_atom": 0, "magnetic_order": "none"}, "notes_on_the_results": {"notes": ["By symmetry, the optical modes are 2A1g + 2Eg + 4T2g, seen in Raman spectra alone; 6T1u, seen in infrared spectra alone; and A2u + Eu + 2T1g + 2T2u, seen in neither.", "No line or strength counts as a value, since the structure is unstable.", "The Born charges, as means over directions and each element's atoms, are 1.14 for Na, 2.82 for Ga, −0.52 for N, 0.44 for H and −1.08 for F. A flat surface's strongest phonon polariton, at which the permittivity is −1, lies at 3513 cm⁻¹.", "An imaginary frequency means that in r²SCAN the crystal would distort along that vibration. Moving the atoms along the vibration at 326i cm⁻¹ would lower the space group to I4/m, R-3 or C2/m, or further, depending on how its components are combined."]}, "run_times": {"this_property": ["r²SCAN DFPT Γ-point phonons, permittivity and Born charges with their ground state (18 atoms, 4×4×4 k-mesh, further k-points of its own for the field's response): 15 s on 16 vCPUs (AMD EPYC)."]}}